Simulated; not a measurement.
{"formula": "NbRhTe2", "space_group": "P2_1/c", "property": "plasma frequency and Fermi velocity", "method": {"name": "r²SCAN+rVV10", "program": "The DFT code and BoltzTraP2 26.3.1", "known_error": "In our tests on 28 metals, its plasma frequencies missed the measured ones by 13% in the median and were mostly too high, most of all in the magnets Fe and FeSn, at 1.7 and 2.6 times the measured."}, "notes": ["BoltzTraP2 interpolated the bands from 3184 irreducible k-points. The sums over the Fermi surface are at 300 K, without spin–orbit coupling. The plasma frequency is Drude's, unscreened. All electrons are taken to have one mean free path λ, which isn't calculated. Correlations that make electrons heavier are left out."], "caution": "The crystal's structure or ground state is in some doubt; see the notes after the results.", "structure": {"cell": {"a": 8.282, "b": 6.39, "c": 8.059, "beta": 115.43}, "sites": [["Rh", "4e", 0.1159, 0.1517, 0.0612], ["Nb", "4e", 0.0233, 0.527, 0.8185], ["Te", "4e", 0.2302, 0.743, 0.1525], ["Te", "4e", 0.3229, 0.2317, 0.4107]], "relaxed_in": "r²SCAN+rVV10", "starting_structure": "a calculated one from the Alexandria database"}, "values": {"plasma_frequency_eV": 0.83, "rms_fermi_velocity_1e5_m_per_s": 1.5, "resistivity_times_mean_free_path_1e-16_ohm_m2": 121, "lowest_plasma_frequency_eV": 0.75, "highest_plasma_frequency_eV": 0.94, "resistivity_times_mean_free_path_along_best_axis_1e-16_ohm_m2": 100, "resistivity_times_mean_free_path_along_worst_axis_1e-16_ohm_m2": 153}, "ground_state": {"method": "r²SCAN+rVV10", "program": "dft", "energy_above_hull_meV_per_atom": 35, "magnetic_order": "none"}, "notes_on_the_results": {"notes": ["The plasma frequency is 0.94 eV at 8° from c, 0.79 at 8° from the normal to the bc plane and 0.75 along b, with a root mean square of 0.83. On their own k-mesh, these sums have 0.28 states per eV and atom at the Fermi level.", "The resistivity times λ is 100 × 10⁻¹⁶ Ω m² at 8° from [10−1], 122 at 7° from [101] and 153 along b, with a harmonic mean of 121.", "The remaining notes are on the crystal's structure and ground state.", "Learned potentials relaxed some other structures of this formula and put them higher, and DFT didn't calculate them, so one may still be lower."]}, "run_times": {"this_property": ["r²SCAN+rVV10 single point with band energies, 13 runs (16 atoms, 120 k-points): from 24 s (bands at 65 k-points) to 2.6 min (bands at 796 k-points) on 16 vCPUs, summing to 19 min.", "BoltzTraP2, band interpolation and Boltzmann transport, 4 runs (16 atoms): from 3 s (6 bands, 65 irreducible k-points) to 7 s (7 bands, 1,170 irreducible k-points) on 4 vCPUs, summing to 16 s.", "BoltzTraP2, band interpolation and Boltzmann transport (16 atoms, 7 bands, 3,184 irreducible k-points): 24 s on 32 vCPUs (AMD EPYC).", "Together these used 5.3 vCPU-hours."]}}